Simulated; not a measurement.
{"formula": "Ba2AuTe2F2", "space_group": "P-4m2", "property": "electric field gradients and quadrupole couplings", "method": {"name": "r²SCAN+rVV10", "program": "dft", "known_error": "These runs use's own PAW data, which differ from the ground state's."}, "notes": ["The gradients are for atoms at rest. Vzz is the tensor's principal value of largest size. A coupling is the size of eQVzz/h, for the isotope's tabulated quadrupole moment Q (Stone, IAEA, INDC(NDS)-0833, 2021). A site's number counts its element's sites in the structure's order.", "Spin–orbit coupling is left out, which can move the gradients at and beside Au and Te. In our tests it moved some heavy elements' by next to nothing, and Bi's in Bi₂Se₃ by over half."], "caution": "Some of these results are doubtful; see the notes after them.", "values": {"sites": {"Ba": {"Vzz_1e21_V_per_m2": 5.83, "asymmetry": 0.37, "isotope": "137Ba", "quadrupole_coupling_size_MHz": 33.3, "highest_NQR_line_MHz": 17.0}, "Au": {"Vzz_1e21_V_per_m2": 5.49, "asymmetry": 0.0, "Vzz_axis": "along c", "isotope": "197Au", "quadrupole_coupling_size_MHz": 72.6, "highest_NQR_line_MHz": 36.3}, "Te": {"Vzz_1e21_V_per_m2": -32.6, "asymmetry": 0.54}, "F1": {"Vzz_1e21_V_per_m2": -0.8, "asymmetry": 0.0}, "F2": {"Vzz_1e21_V_per_m2": -0.14, "asymmetry": 0.0}}}, "structure": {"cell": {"a": 4.617, "c": 8.577}, "sites": [["Ba", "2g", 0, 0.5, 0.3423], ["Au", "1a", 0, 0, 0], ["Te", "2g", 0, 0.5, 0.8357], ["F", "1c", 0.5, 0.5, 0.5], ["F", "1d", 0, 0, 0.5]], "relaxed_in": "r²SCAN+rVV10", "starting_structure": "a calculated one from the Open Quantum Materials Database"}, "ground_state": {"method": "r²SCAN+rVV10", "program": "dft", "energy_above_hull_meV_per_atom": 57, "magnetic_order": "none"}, "notes_on_the_results": {"notes": ["By Löwdin's projections in the DFT code, Au's d orbitals hold 9.66 electrons, and dxy + dx²−y² − (dxz + dyz)/2 − dz² is −0.04, with z along the axis of Vzz. These counts move charge from anions to cations, so they compare only between sites with like neighbours, and to about 0.03 electron. A positive imbalance makes Vzz more positive, but uneven p orbitals, which aren't counted, often outweigh it.", "The gradient at Au is less sure than the known error says. Those of linear gold(I) were 11 to 38% too small, and those of square-planar gold(III) up to 1.9 mm/s off, most of all where the measured one is near zero.", "At Ba, Te, F1 and F2, a coarser mesh of k-points may change the gradient by up to a quarter, or by 0.04 × 10²¹ V/m² where it is small."]}, "run_times": {"this_property": ["r²SCAN+rVV10 single point with electric field gradients (7 atoms, 2,250 k-points): 84 s on 4 vCPUs (Intel Xeon).", "r²SCAN+rVV10 single point with electric field gradients on a coarser k-mesh as a check (7 atoms, 980 k-points): 67 s on 4 vCPUs (Intel Xeon).", "r²SCAN+rVV10 single point (7 atoms, 486 k-points): 33 s on 4 vCPUs (AMD EPYC).", "Together these used 12 vCPU-minutes."]}}